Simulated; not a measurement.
{"subject": "Diffusion of one Os adatom on Ag(100)", "series": ["Adatoms on Ag(100), in which the adatom changes", "Os adatoms on metals' fcc (100) faces, in which the substrate's metal changes"], "substrate": "The cell has Ag₈₀ and one adatom, in 11.53 × 11.53 Å at 90°, and is 23.7 Å high. It was cut from the fcc crystal (a = 4.077 Å in r²SCAN+rVV10), with close-packed rows along x, and its lowest 32 atoms are held. The clean slab was relaxed in each semilocal method, also from one random shake, which found nothing lower by over 0.02 eV. No other reconstruction was tried, whatever the real face does.", "method": {"r²SCAN+rVV10": "Plane-wave PAW in the DFT code, with a cutoff of 570 eV (the middle of a smooth one), 3 × 3 k-points centred on Γ, Gaussian smearing of 0.15 eV extrapolated to zero, and a dipole correction. Spin is collinear, with a free moment. Each site and saddle is converged to 0.03 eV/Å on DFT's own forces, and each saddle's DFT curvature along its path is negative or nearly zero, unless a doubt says otherwise. Forces had an SCF tolerance of 1e-6 eV an atom, which is looser than the default. Each energy had the default, and the program's search for lower electronic states.", "PBEsol": "Converged in the same way at its own lattice constant (-0.6%), with a cutoff of 420 eV. Its points began at r²SCAN+rVV10's, and it had no search of its own for other sites or paths.", "RPBE": "Converged in the same way at its own lattice constant (+3.3%), with a cutoff of 420 eV. Its points began at r²SCAN+rVV10's, and it had no search of its own for other sites or paths.", "search": "The learned potential PET-MAD-S v1.6.0 and then PET-OMat-S v1.0.0, corrected to this case's 15 r²SCAN+rVV10 points, proposed the structures. From 4 unlike places it found 1 site and traced 1 path between sites, and 2 exchanges with one surface atom, of which DFT followed the lowest if it came within about 0.6 eV of the hops. Every energy here is DFT's, but which sites a saddle joins, and the stability of each point in other directions, rest on that corrected potential.", "left_out": "The energies have no zero-point or thermal part, and no spin–orbit coupling. The cell is neutral, and the surface has no defects but those named."}, "known_errors": ["Against 87 measured barriers on flat faces, mostly of metals, r²SCAN+rVV10's median error is 26% (0.08 eV), more often too high than too low, which misses our mark of 20%. Between cases that share an adatom or a substrate and differ by over 0.1 eV, it has the right order in 169 of 186 pairs, with a mean error of 47% of the mean difference. The measurements have errors too, and those of different laboratories sometimes differ severalfold. On the 67 that all three have, the median errors are 25% in r²SCAN+rVV10, 26% in PBEsol and 19% in RPBE.", "Against 26 measured adsorption energies of metal atoms, nearly all on metals, r²SCAN+rVV10's median error is 26% (0.53 eV; always guessing the measured median gives 15%), and it binds too strongly in 21. That misses our mark of 10%.", "A harder search from other starts, begun on another potential, was made for 24 random cases of this sort. It changed none of 31 barriers by over 0.03 eV, and 2 more had a value in only one of the searches. Rearranged structures are only met by chance, and it met one over 0.1 eV below the usual search's lowest in 1 of those cases. In one its lowest site was 1.6 eV (20%) higher.", "In 15 random cases on flat metals, two more layers with a finer k-mesh and more vacuum changed barriers by a mean of 0.01 eV (2% of their mean size) and at most 0.03 eV, and adsorption energies by a mean of 0.04 eV (1% or less of their mean size) and at most 0.14 eV. In 1 case the larger cell gave no barrier. In one more the two cells' lowest sites were unlike structures, 2.8 eV apart.", "In 11 random cases on flat metals, a wider cell changed barriers by a mean of 0.01 eV (3% of their mean size) and at most 0.07 eV, and adsorption energies by a mean of 0.04 eV (1% of their mean size) and at most 0.11 eV. In one more the two cells' lowest sites were unlike structures, 1.1 eV apart."], "meanings": "An adsorption energy is from the clean slab and the free atom, and is negative where the atom binds. A barrier for hopping is the highest saddle on the lowest route that was found from the adatom's lowest site to a copy of it, less that site's energy. A structure counts as rearranged, and not as a site, if an atom of the slab has left its place, or if the adatom lies over 2 Å below where it would touch the slab from above (by covalent radii). In an exchange the adatom takes a surface atom's place, and that atom becomes the adatom. Its barrier also counts from the lowest site.", "energies_eV": {"barrier for hopping, in the easiest direction": {"r²SCAN+rVV10": 0.909, "PBEsol": 1.198, "RPBE": 0.922}, "barrier for exchange with a surface atom": {"r²SCAN+rVV10": 0.352, "PBEsol": 0.378, "RPBE": 0.21}, "adsorption energy": {"r²SCAN+rVV10": -3.407, "PBEsol": -3.981, "RPBE": -2.654}, "energy after an exchange, from the adatom's lowest site": {"r²SCAN+rVV10": -0.966}}, "agreement_between_methods": ["The barrier for hopping spans 0.289 eV among these 3 methods, or 29% of their mean size.", "The adsorption energy spans 1.327 eV among these 3 methods, or 40% of their mean size.", "Of the easiest hop and exchange, exchange is lower in r²SCAN+rVV10, PBEsol and RPBE.", "They agree on the sign of each energy that more than one of them gives."], "rates_per_second": {"about": "At 25, 100, 250 and 400 °C, for crossing one copy of that saddle from the site that its barrier counts from, by transition-state theory with no tunnelling or recrossing. Every method takes r²SCAN+rVV10's prefactors, which treat the adatom alone, on a held slab, as a quantum harmonic oscillator. The prefactors haven't been checked against measurements, and an error of 0.1 eV in a barrier changes a rate 49-fold at 25 °C and 5.6-fold at 400 °C.", "hopping, in the easiest direction": {"prefactor": "3.7e12, 3.7e12, 3.7e12, 3.7e12 (from vibrations of 2.9, 3.1 and 3.1 THz at the site, and 2.4 and 3.1 THz across the saddle)", "r²SCAN+rVV10": "1.6e-3, 1.9e0, 6.4e3, 5.7e5", "PBEsol": "2.1e-8, 2.4e-4, 1.1e1, 3.9e3", "RPBE": "9.6e-4, 1.3e0, 4.8e3, 4.6e5", "fastest_over_slowest": "7.7e4, 8.0e3, 6.1e2, 1.5e2"}, "exchange with a surface atom": {"prefactor": "3.7e12, 3.7e12, 3.7e12, 3.7e12 (assumed to be that for hopping in the easiest direction, so these rates may be tenfold off or more)", "r²SCAN+rVV10": "4.2e6, 6.5e7, 1.5e9, 8.5e9", "PBEsol": "1.5e6, 2.9e7, 8.4e8, 5.4e9", "RPBE": "1.0e9, 5.4e9, 3.5e10, 9.8e10", "fastest_over_slowest": "6.9e2, 1.9e2, 42, 18"}}, "routes_in_r²SCAN+rVV10": {"barrier for hopping, in the easiest direction": "Routes of this height span the whole plane. On the corrected potential one of them has 1 move, of 2.9 Å, and advances by (0.0, 2.9) Å.", "barrier for exchange with a surface atom": "On the corrected potential the Ag atom that is pushed out ends 3.9 Å from where the adatom was."}, "sites_and_saddles_in_r²SCAN+rVV10": {"lowest site": {"place": "a fourfold hollow", "nearest_neighbours_A": "3 Ag at 2.63, 1 Ag at 2.64", "height_over_the_clean_slab's_outermost_atom_A": 1.46, "most_displaced_atom_of_the_slab": "Ag, by 0.18 Å", "adatom's_Bader_charge_e": -0.08, "adatom's_Hirshfeld_moment_muB": 2.64, "cell's_moment_muB": 2.54, "change_in_the_work_function_eV": 0.05, "atoms_around_the_adatom_A": "Os 0.00 0.00 0.00; Ag 1.57 1.57 -1.42; Ag -1.57 1.57 -1.43; Ag -1.56 -1.57 -1.43; Ag 1.57 -1.57 -1.42; Ag 0.00 0.00 -3.32"}, "saddle of the hop": {"energy_over_the_lowest_site_eV": 0.909, "place": "a bridge", "nearest_neighbours_A": "2 Ag at 2.60", "height_over_the_clean_slab's_outermost_atom_A": 1.97, "most_displaced_atom_of_the_slab": "Ag, by 0.17 Å", "adatom's_Bader_charge_e": -0.07, "adatom's_Hirshfeld_moment_muB": 3.17, "cell's_moment_muB": 3.35, "change_in_the_work_function_eV": 0.01, "adatom's_rough_share_of_the_motion_along_the_path": 0.92, "atoms_around_the_adatom_A": "Os 0.00 0.00 0.00; Ag -1.58 0.00 -2.07; Ag 1.59 0.00 -2.06; Ag -1.43 -2.84 -1.91; Ag -1.43 2.84 -1.91; Ag 1.43 -2.84 -1.91; Ag 1.43 2.84 -1.91"}, "saddle of the exchange": {"energy_over_the_lowest_site_eV": 0.352, "nearest_neighbours_A": "2 Ag at 2.59, 1 Ag at 2.61, 1 Ag at 2.75, 1 Ag at 2.79", "height_over_the_clean_slab's_outermost_atom_A": 0.86, "most_displaced_atom_of_the_slab": "Ag, by 1.52 Å, with its neighbours 1 Os at 2.61, 2 Ag at 2.62, 1 Ag at 2.92, 1 Ag at 2.95 Å", "adatom's_Bader_charge_e": -0.05, "adatom's_Hirshfeld_moment_muB": 2.53, "cell's_moment_muB": 2.58, "change_in_the_work_function_eV": 0.09, "adatom's_rough_share_of_the_motion_along_the_path": 0.44, "atoms_around_the_adatom_A": "Os 0.00 0.00 0.00; Ag -1.23 2.12 -0.82; Ag 2.12 -1.23 -0.82; Ag -1.84 -1.84 0.08; Ag 1.86 1.86 -0.81; Ag 0.38 0.38 -2.74; Ag -2.45 0.47 -2.81; Ag 0.47 -2.45 -2.81"}, "end of the exchange": {"energy_over_the_lowest_site_eV": -0.966, "nearest_neighbours_A": "1 Ag at 2.68, 1 Ag at 2.77, 3 Ag at 2.78, 2 Ag at 2.80, 2 Ag at 2.90", "height_over_the_clean_slab's_outermost_atom_A": -0.16, "most_displaced_atom_of_the_slab": "Ag, by 2.57 Å, with its neighbours 1 Os at 2.68, 2 Ag at 2.73, 1 Ag at 2.81 Å", "place": "in the place of the atom that it pushed out", "adatom's_Bader_charge_e": -0.13, "adatom's_Hirshfeld_moment_muB": 1.63, "cell's_moment_muB": 1.8, "change_in_the_work_function_eV": -0.09, "atoms_around_the_adatom_A": "Os 0.00 0.00 0.00; Ag -1.32 -1.32 1.92; Ag -1.45 -1.45 -1.86; Ag 1.44 1.44 -1.89; Ag 1.45 -1.45 -1.88; Ag -1.45 1.45 -1.88; Ag 2.79 0.00 0.17; Ag 0.00 2.79 0.17; Ag 0.07 -2.89 0.18; Ag -2.89 0.07 0.18; Ag 0.00 0.00 -3.90; Ag 2.87 2.87 0.16; Ag -2.89 -2.89 0.20; Ag -2.88 2.91 0.16; Ag 2.91 -2.88 0.16"}}, "clean_surface": {"work_function_eV": {"r²SCAN+rVV10": 4.29, "PBEsol": 4.39, "RPBE": 4.06}, "top_layer's_d_band_centre_from_the_Fermi_level_eV": {"r²SCAN+rVV10": {"Ag": -4.38}}}, "free_atom": {"moment_muB": {"r²SCAN+rVV10": 4.0, "PBEsol": 4.0, "RPBE": 4.0}}, "run_times": ["r²SCAN+rVV10 relaxation of a bulk metal in the DFT code (1 atoms): 8 s on 8 vCPUs (AMD EPYC).", "r²SCAN+rVV10 relaxation of a clean slab (80 atoms): 456 s on 16 vCPUs (AMD EPYC).", "search for sites and paths on the learned potential PET-MAD-S v1.6.0 (81 atoms): 313 s on 8 vCPUs (AMD EPYC).", "r²SCAN+rVV10 single points that steer the search in the DFT code, 5 runs (81 atoms): 18 to 23 s each on one H100.", "search for sites and paths on the learned potential PET-OMat-S v1.0.0, corrected to the DFT points so far, 3 runs (81 atoms): 86 to 171 s each on 8 vCPUs (AMD EPYC, Intel Xeon).", "r²SCAN+rVV10 points that settle a minimum, and its search for lower states, in the DFT code, 2 runs (81 atoms): 39 to 47 s each on one H100.", "r²SCAN+rVV10 points that settle a saddle, and its search for lower states, in the DFT code, 2 runs (81 atoms): 66 to 68 s each on one H100.", "r²SCAN+rVV10 single point of a clean slab, with the search for lower states, in the DFT code (80 atoms): 40 s on one H100.", "r²SCAN+rVV10 states of a free atom in the DFT code (1 atoms): 363 s on 8 vCPUs (AMD EPYC).", "r²SCAN+rVV10 single points for the adatom's vibrations in the DFT code, 2 runs (81 atoms): 57 to 75 s each on one H100.", "PBEsol relaxation of a bulk metal in the DFT code (1 atoms): 8 s on 8 vCPUs (AMD EPYC).", "PBEsol relaxation of a clean slab, 2 runs (80 atoms): 26 to 237 s each on 16 vCPUs (AMD EPYC).", "PBEsol single point of a clean slab, with the search for lower states, in the DFT code (80 atoms): 247 s on 16 vCPUs (AMD EPYC).", "PBEsol states of a free atom in the DFT code (1 atoms): 23 s on 8 vCPUs (AMD EPYC).", "PBEsol points that settle a minimum, and its search for lower states, in the DFT code (81 atoms): 36 s on one H100.", "PBEsol points that settle a saddle, and its search for lower states, in the DFT code, 2 runs (81 atoms): 52 to 81 s each on one H100.", "RPBE relaxation of a bulk metal in the DFT code (1 atoms): 8 s on 8 vCPUs (AMD EPYC).", "RPBE relaxation of a clean slab, 2 runs (80 atoms): 24 to 261 s each on 16 vCPUs (AMD EPYC).", "RPBE single point of a clean slab, with the search for lower states, in the DFT code (80 atoms): 280 s on 16 vCPUs (AMD EPYC).", "RPBE states of a free atom in the DFT code (1 atoms): 55 s on 8 vCPUs (AMD EPYC).", "RPBE points that settle a minimum, and its search for lower states, in the DFT code (81 atoms): 49 s on one H100.", "RPBE points that settle a saddle, and its search for lower states, in the DFT code, 2 runs (81 atoms): 40 to 46 s each on one H100."]}